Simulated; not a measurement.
{"formula": "Pd5AuP", "space_group": "P4/mmm", "property": "relaxed structure and formation energy", "method": {"name": "r²SCAN", "program": "dft", "known_error": "On alloys and other crystals with few anions or none in our tests, it missed measured formation enthalpies by 0.05 eV per atom and volumes by 1.5% on average. Its competing phases and elements may have used any of our builds. Put on one zero, their energies agreed within 0.13 meV per atom in nine of ten, but about one magnetic run in fifty ended in another state."}, "notes": ["A learned potential took the relaxation's first steps, and DFT finished it. No distortion of lower symmetry was looked for, except any that an order of spins or orbitals brings, so the crystal may be unstable against one.", "The values with spin–orbit coupling rest on a further run, with no atom moved. All the others leave it out.", "The hull is built from a list of measured and predicted phases of these elements, in the same method. Most of those were relaxed by a learned potential and then loosely by DFT, which in a few left the potential's cell as it was.", "In our tests the cohesive energies of 22 transition metals missed by 0.4 eV per atom on average, and a compound carries its elements' errors in proportion.", "The states at the Fermi level are averaged over about 0.1 eV.", "A label such as Pd1 counts that element's sites, in the structure's order.", "The formation energy is relative to fcc Pd (ferromagnetic in r²SCAN, unlike the real metal; the moments lower that metal by about 10 meV per Pd atom), fcc Au and black P (measured enthalpies usually start from red P or else from white P, which lies higher)."], "structure": {"cell": {"a": 3.928, "c": 6.966}, "sites": [["Pd", "1a", 0, 0, 0], ["Pd", "4i", 0, 0.5, 0.3011], ["Au", "1c", 0.5, 0.5, 0], ["P", "1d", 0.5, 0.5, 0.5]], "relaxed_in": "r²SCAN", "before_relaxation": {"source": "a calculated one from the Alexandria database", "space_group": "P4/mmm", "cell": {"a": 3.964, "c": 7.029}, "sites": [["Pd", "1a", 0, 0, 0], ["Pd", "4i", 0, 0.5, 0.3016], ["Au", "1c", 0.5, 0.5, 0], ["P", "1d", 0.5, 0.5, 0.5]]}}, "values": {"formation_energy_eV_per_atom": -0.33, "energy_above_hull_meV_per_atom": 13, "cohesive_energy_eV_per_atom": 4.23, "band_gap_eV": 0.0, "states_at_fermi_level_per_eV_per_atom": 0.41, "unenhanced_sommerfeld_coefficient_mJ_per_K2_per_mol_of_atoms": 0.98, "density_g_per_cm3": 11.74, "volume_Å3_per_atom": 15.36, "magnetic_order": "none", "formation_energy_with_spin_orbit_eV_per_atom": -0.33, "band_gap_with_spin_orbit_eV": 0.0, "states_at_fermi_level_with_spin_orbit_per_eV_per_atom": 0.41, "dimensions_of_bonding": 3, "is_polar": false, "nearest_neighbours_Å": {"Pd–P": 2.4, "Pd–Au": 2.78}, "neighbours": {"Pd1": "4 Au at 2.78 Å and 8 Pd at 2.87 Å [cuboctahedron]", "Pd2": "2 P at 2.40 Å (110° apart), 7 Pd (1 at 2.77, 4 at 2.78 and 2 at 2.87 Å) and 2 Au at 2.87 Å", "Au": "12 Pd (4 at 2.78 and 8 at 2.87 Å) [cuboctahedron]", "P": "8 Pd at 2.40 Å [PPd₈ cube]"}, "shortest_distances_of_other_pairs_Å": {"Au–Au": 3.93}, "lowest_mixture_of_other_formulas": [{"formula": "Pd3P", "space_group": "Pnma", "share_of_atoms": 0.381, "formation_energy_eV_per_atom": -0.509, "structure_is_from": "the Materials Project"}, {"formula": "Pd6P", "space_group": "P2_1/c", "share_of_atoms": 0.333, "formation_energy_eV_per_atom": -0.331, "structure_is_from": "the Materials Project"}, {"formula": "PdAu", "space_group": "I4_1/amd", "share_of_atoms": 0.286, "formation_energy_eV_per_atom": -0.111, "structure_is_from": "our own calculations"}], "energy_above_that_mixture_meV_per_atom": 6}, "notes_on_the_results": {"notes": ["The crystal lies 13 meV per atom above another structure of this formula, one built by analogy in space group P4/mmm too but with its atoms arranged differently. That structure has a formation energy of −0.343 eV per atom and 15.3 Å³ per atom, and is listed with 7 atoms in its primitive cell. On its own mesh of k-points, that structure's gap is zero in r²SCAN.", "No lower state came from starting with parallel or opposed spins."]}, "run_times": {"relaxation_and_ground_state": ["The learned potential PET-MAD, first guess at the structure, which DFT may not use (7 atoms): 10 s on 4 vCPUs (Intel Xeon).", "r²SCAN single point, 12 runs: from 6 s (7 atoms, 300 k-points, light settings) to 24 s (14 atoms, 196 k-points, spin-polarised, light settings) on 4 vCPUs (AMD EPYC), summing to 2.3 min.", "r²SCAN single point (14 atoms, 192 k-points, spin-polarised, light settings): 16 s on 16 vCPUs (AMD EPYC).", "r²SCAN relaxation (7 atoms, 384 k-points, 5 steps): 17 s on 4 vCPUs (AMD EPYC).", "r²SCAN relaxation (7 atoms, 810 k-points, 4 steps): 8 s on 16 vCPUs (AMD EPYC).", "r²SCAN single point with band energies (7 atoms, 392 k-points, bands at 205 k-points): 14 s on 4 vCPUs (AMD EPYC).", "r²SCAN single point with density of states (7 atoms, 216 k-points, 1,728-point k-mesh for the density of states): 19 s on 4 vCPUs (AMD EPYC).", "r²SCAN+SOC single point with density of states (7 atoms, 216 k-points, 1,728-point k-mesh for the density of states): 18 s on 16 vCPUs (AMD EPYC).", "Together these used 25 vCPU-minutes."]}}